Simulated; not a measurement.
{"property": "core-level binding energies and their shifts (XPS)", "surface": "α-cristobalite SiO₂(101) with 4.9 single silanols per nm²", "species": "What this step leaves on the surface.", "step": "Co-reactant's ligand exchange, on α-cristobalite SiO₂(101) with 4.9 single silanols per nm²: first MoCl₅ binds at O–H and loses Cl as HCl; and in this step H₂S replaces the grafted group's Cl with SH, releasing HCl", "equation": "O–MoCl₄* + H₂S → O–MoCl₃(SH)* + HCl", "notation": "A star marks what is bound to the surface. The atoms before a grafted atom count the surface's hydrogens that its ligands have taken, and it may be bonded to more.", "molecules": ["MoCl₅, molybdenum pentachloride", "H₂S, hydrogen sulfide", "HCl, hydrogen chloride"], "structure_from": "r²SCAN+rVV10 in our DFT code relaxed it, after a search with a learned potential. In that functional the step's energy is -0.11 eV, where a negative one is downhill. That doesn't show that the step occurs, and the product may have lower forms.", "series": ["Core levels after a step on α-cristobalite SiO₂(101) with 4.9 single silanols per nm²: first MCl₅ binds at O–H and loses Cl as HCl; and in this step H₂S replaces the grafted group's Cl with SH, releasing HCl, changing the central atom M", "Core levels after a step on α-cristobalite SiO₂(101) with 4.9 single silanols per nm²: first a precursor of Mo binds at O–H and loses Cl as HCl; and in this step H₂S replaces the grafted group's Cl with SH, releasing HCl, changing the rest of the precursor", "Core levels after a step on α-cristobalite SiO₂(101) with 4.9 single silanols per nm²: first MoCl₅ binds at O–H and loses Cl as HCl; and in this step HY replaces the grafted group's Cl with Y, releasing HCl, changing the molecule HY"], "slab": "The slab was cut from the bulk crystal, with two sheets of tetrahedra. Its lowest layers are held at the bulk's places, and their cut bonds are capped with H. Its top was annealed with the learned potential PET-MAD-S 1.6, and r²SCAN+rVV10 then chose among several forms. Here its cell has 64 O, 32 Si, 16 H, Mo, 3 Cl and S in all, on 1.63 nm², which makes 0.61 of the added species per nm².", "definition": "A binding energy is the energy that takes one electron out of that atom's core shell, with the other electrons relaxed and the nuclei held, as in the main line of an X-ray photoelectron spectrum (XPS). It counts from the clean face's vacuum level, with the substrate's own lines held where they are on the clean face, as spectra are aligned in practice. A measured spectrum counts from the sample's Fermi level, and so lies several eV lower, so it's the distances between the lines here, the substrate's included, that compare with one. A shift is this line less the other, so that a positive one is a higher binding energy. Its initial-state part is the change in the depth of the shell's Kohn–Sham level without a hole, and its final-state part is the rest, which is negative where the hole is better screened. Satellites, multiplets and vibrations are left out.", "method": "Plane-wave PAW DFT in VASP 6.6.1, in r²SCAN, HSE06 and PBEsol, all on that one structure, with a cutoff of 450 eV, real-space projectors, Gaussian smearing of 0.05 eV, the Γ point, and the Coulomb kernel cut off across the vacuum. The PAW files are O, Si_GW, H, Mo_sv, Cl_GW and S_GW. Each energy is the difference of two self-consistent total energies, with and without the hole (ΔSCF). The hole is spherical and has no spin, and the rest of the core is frozen. The runs are spin-polarised, with the total moment held at 1 μB. The electron leaves the slab. Our own classical correction turns the thin slab, with a hole in every cell, into a thick solid with one hole. It treats the hole as a charge in a layered dielectric (after Komsa and Pasquarello, Phys. Rev. Lett. 110, 095505, 2013), whose permittivity is the slab's own answer to a field in r²SCAN. With a hole the bands' fillings are held, with few or no empty bands, so VASP's warnings of too few bands and of their order are expected. The energy is minimised until a step gains under 3 meV, or for at most 21 steps (twice, if those still gain over 30), in PBEsol from the ground state's orbitals, and then in each other functional from the last one's. That aims at the state which grows out of the ground state, though where the hole pulls an empty level down, electrons can drift into it. Charges are Bader's, from critic2, and count the hole's own. They're only a rough guide to a shift, since a hole makes its atom's basin swell, and the border between two atoms of one element moves easily. So a species' gain of Bader electrons overstates what the hole draws from the slab, most of all where its atom is bonded to the surface. A bond here is a distance within about 0.4 Å of the sum of two covalent radii.", "scale": "", "known_errors": "Our lab check was on OH, water and small molecules on oxides, half of them on TiO₂. r²SCAN missed 14 measured shifts between two lines of one element in one sample by 0.30 eV on average, or 11% of their mean size (HSE06 by 0.31 eV and PBEsol by 0.29 eV), and by 1.1 at most, and had the right sign in 14 of the 14 of 0.2 eV or more. It missed 4 distances between lines of unlike elements by 0.34 eV on average, or 0.16% (HSE06 by 0.26 eV and PBEsol by 0.53 eV), and by 0.5 at most. That met our own marks. It had no case like this one, with such a species on this sort of substrate, so these values' errors may be larger. A transition metal's own line in a compound is less sure: r²SCAN missed 6 measured shifts of Ti, Cr, Fe and Co between gases by 0.45 eV on average, or 18% (HSE06 by 0.30 eV). The scale of Mo is set in a metallic crystal, and carries over to other materials less well. On such scales r²SCAN's binding energies of gases were off from measurements by -0.1 to +0.1 eV for Sn, -1.2 to -0.3 eV for Ti, -1.1 to -0.3 eV for Cr, +0.3 to +0.4 eV for Fe and +0.2 to +0.9 eV for Co (at most 0.3%), and no other element was tested. A distance between such a line and another element's has that error too, and shifts between like compounds should be surer. On the molecules by which we chose the PAW files, r²SCAN's shifts differed on average from those of all-electron PySCF, whose whole core relaxes, by 0.17 eV for Mo (3%; 4 molecules; 0.04 eV in the final-state part alone), 0.09 eV for Cl (3%; 7 molecules; 0.03 eV in the final-state part alone), 0.29 eV for S (6%; 6 molecules; 0.05 eV in the final-state part alone), 0.03 eV for O (2%; 8 molecules; 0.05 eV in the final-state part alone) and 0.18 eV for Si (7%; 6 molecules; 0.11 eV in the final-state part alone). In tests on a few insulators and semiconductors, a line moved by 0.03 eV on average and 0.16 at most with the holes twice as far apart, at the same coverage (21 holes, in PBEsol); by 0.03 eV on average and 0.10 at most with a thicker slab (9 holes, in PBEsol); by 0.01 eV on average and 0.08 at most with a finer k-mesh (15 holes, in PBEsol); by 0.03 eV on average and 0.13 at most with a cutoff of 600 eV and exact projectors (9 holes, in r²SCAN). Between our thin slabs of one compound, the distance of the substrate's own lines from each other varies by up to about 0.4 eV (0.7 in SrTiO₃). No shift of a surface species from a free molecule was checked against measurements, and such a one also has the error of the face's vacuum level. The lines are for this coverage, and include the field of the species in the other cells. In three PBEsol tests outside metals, a quarter of the coverage moved a line by 0.14 to 0.37 eV, or 14 to 27% of the species' change to the vacuum level. A line also depends on its structure: bonds 0.02 Å shorter moved one molecule's Hf 4f by 0.22 eV.", "substrate": {"about": "Its own lines are of a hole on one atom near the clean slab's middle, which is only 4 Å under its outermost atoms, moved by their initial-state shifts to the mean of that element's atoms there.", "binding_energy_eV": {"Si 2p3/2": {"r²SCAN": 108.64, "HSE06": 108.69, "PBEsol": 108.4}, "O 1s": {"r²SCAN": 537.97, "HSE06": 537.95, "PBEsol": 537.94}}, "electronic_permittivity_in_the_slab's_middle_in_r²SCAN": 2.2, "change_of_the_vacuum_level_from_the_clean_face's_in_r²SCAN_eV": -0.02}, "lines": [{"line": "Mo 3d5/2", "atom": "Mo1", "which_is": "Mo in Cl3HMoS, bonded to 3 Cl and S, and to O of the surface", "atoms_like_it_with_itself": 1, "bond_lengths_ang": {"Cl": [2.26, 2.29, 2.39], "S": [2.28], "surface O": [1.81]}, "height_over_the_clean_face's_outermost_heavy_atom_ang": 1.4, "rerun": "So r²SCAN and HSE06 were run again from r²SCAN's own ground state, which stops sooner, with less of that transfer, and those are the values here. Where a transfer is real, the first value may be the better one. PBEsol's correction for the images takes the new dipole too. At first r²SCAN gave 238.00 eV.", "doubt": "Its energy was slow to settle, probably as electrons drifted into a level that the hole pulls down. So every functional's value may include some or all of that transfer, and a measured line may be split, or lie higher. The atom has a moment, so its measured line is split by the hole's spin, and this is only about the mean of those parts. The functionals differ by over 1 eV, which is far more than usual.", "binding_energy_eV": {"r²SCAN": 238.17, "HSE06": 238.86, "PBEsol": 237.6}, "shifts": [{"from": "free Mo(CO)6's Mo bonded to 6 C", "eV": {"r²SCAN": 3.32, "HSE06": 4.02, "PBEsol": 2.81}, "initial-state_part_in_r²SCAN_eV": 3.94, "final-state_part_in_r²SCAN_eV": -0.62}], "in_r²SCAN": {"bader_charge_without_and_with_the_hole_e": [2.07, 1.74], "species'_gain_of_bader_electrons_with_the_hole": 0.34, "moment_without_and_with_the_hole_muB": [0.83, 0.75], "correction_for_the_hole's_images_already_included_eV": 2.19}}, {"line": "Cl 2p3/2", "atom": "Cl2", "which_is": "Cl in Cl3HMoS, bonded to Mo", "atoms_like_it_with_itself": 3, "bond_lengths_ang": {"Mo": [2.29]}, "height_over_the_clean_face's_outermost_heavy_atom_ang": 1.2, "binding_energy_eV": {"r²SCAN": 204.86, "HSE06": 204.91, "PBEsol": 204.86}, "shifts": [{"from": "free HCl's Cl bonded to H", "eV": {"r²SCAN": -2.53, "HSE06": -2.48, "PBEsol": -2.53}, "initial-state_part_in_r²SCAN_eV": 0.17, "final-state_part_in_r²SCAN_eV": -2.7}], "in_r²SCAN": {"bader_charge_without_and_with_the_hole_e": [-0.45, 0.1], "species'_gain_of_bader_electrons_with_the_hole": 0.15, "range_of_the_like_atoms'_initial-state_shifts_from_this_one_eV": [-0.08, 0.3], "correction_for_the_hole's_images_already_included_eV": 2.19}}, {"line": "S 2p3/2", "atom": "S3", "which_is": "S in Cl3HMoS, bonded to H and Mo", "atoms_like_it_with_itself": 1, "bond_lengths_ang": {"H": [1.35], "Mo": [2.28]}, "height_over_the_clean_face's_outermost_heavy_atom_ang": 2.5, "binding_energy_eV": {"r²SCAN": 169.02, "HSE06": 169.11, "PBEsol": 168.95}, "shifts": [{"from": "free H2S's S bonded to 2 H", "eV": {"r²SCAN": -1.19, "HSE06": -1.09, "PBEsol": -1.25}, "initial-state_part_in_r²SCAN_eV": 1.11, "final-state_part_in_r²SCAN_eV": -2.3}], "in_r²SCAN": {"bader_charge_without_and_with_the_hole_e": [-0.24, -0.2], "species'_gain_of_bader_electrons_with_the_hole": 0.19, "correction_for_the_hole's_images_already_included_eV": 2.23}}, {"line": "O 1s", "atom": "O4", "which_is": "surface O bonded to Si, and to Mo of the species", "atoms_like_it_with_itself": 1, "bond_lengths_ang": {"Si": [1.67], "species Mo": [1.81]}, "height_over_the_clean_face's_outermost_heavy_atom_ang": -0.4, "binding_energy_eV": {"r²SCAN": 538.22, "HSE06": 538.22, "PBEsol": 538.2}, "shifts": [{"from": "the substrate's own line", "eV": {"r²SCAN": 0.25, "HSE06": 0.27, "PBEsol": 0.26}, "initial-state_part_in_r²SCAN_eV": 1.58, "final-state_part_in_r²SCAN_eV": -1.33}], "in_r²SCAN": {"bader_charge_without_and_with_the_hole_e": [-1.24, -0.79], "correction_for_the_hole's_images_already_included_eV": 2.13}}], "agreement_of_the_functionals": {"shifts_whose_sign_they_agree_on": 4, "shifts_whose_sign_they_disagree_on": 0, "their_mean_span": "0.36 eV, or 20% of the shifts' mean size"}, "clean_face's_top_atoms'_binding_energies_in_r²SCAN_eV": ["O bonded to H and Si, 0.3 Å deep: 538.52", "O bonded to 2 Si, 1.3 Å deep: 538.13", "O bonded to 2 Si, 1.9 Å deep: 538.04", "O bonded to 2 Si, 2.9 Å deep: 537.98"], "structure": {"about": "In Å, with z along the outward normal. The atoms with lines are numbered, and the rest of the species and the slab's nearest atoms follow.", "cell_ang": [[12.857, 0.0, 0.0], [-2.052, 12.692, 0.0], [0.0, 0.0, 21.0]], "atoms": ["Mo1 0.00 0.00 0.00", "Cl2 -1.46 -1.75 -0.19", "S3 -1.58 1.24 1.08", "O4 0.05 0.32 -1.78", "Cl 1.41 1.86 0.49", "Cl 1.43 -1.29 1.18", "H -2.62 0.38 1.01", "Si -0.02 -0.35 -3.30", "H 0.33 3.42 -0.80", "H 3.29 0.94 -0.65", "O 0.59 0.76 -4.28", "O 0.84 -1.70 -3.27", "O -1.54 -0.72 -3.62", "O -0.30 3.93 -1.32", "O 3.69 0.49 -1.41", "Si 1.37 2.19 -4.25", "O 2.53 2.18 -3.13", "O -2.83 1.50 -3.31", "H -2.54 3.51 -1.37"]}, "run_times": ["the ground state of a slab in VASP, in PBEsol and then r²SCAN and then HSE06, with its answer to a field (117 atoms): 3,654 s on 16 vCPUs (AMD EPYC).", "a core hole of a slab in VASP, in PBEsol and then r²SCAN and then HSE06, 4 runs (117 atoms): 1,321 to 2,675 s each on 16 vCPUs (AMD EPYC, Intel Xeon).", "a core hole of a slab in VASP, in r²SCAN and then HSE06 (117 atoms): 2,027 s on 16 vCPUs (Intel Xeon)."]}